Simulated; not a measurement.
{"film": "amorphous InGaZnO₄ (cooled at 270 K/ps)", "defect": "an oxygen vacancy", "method": "Plane-wave PAW DFT in VASP 6.6.1, with the potentials In_d, Ga_d_GW, Zn, O and H, at 450 eV, in a periodic amorphous cell of about 72 metal atoms, made self-consistent at the one k-point (¼, ¼, ¼). Each run begins with a rough one in PBEsol, which in a charged cell gives a BRMIX warning, as it starts from neutral atoms. Every run is a single point at a structure that r²SCAN relaxed in our DFT code, in a cell that a learned potential had quenched. A defect's structure is a minimum from a search about one site. It needn't be the lowest there, nor its charge the stable one. The cell has one defect for about 100 O, and a uniform background cancels any charge. Its O are matched to the perfect film's by the least movement, which also names any vacant site, and a distance from the defect is from the nearest of that site and its H. r²SCAN and LAK are meta-GGAs, and HSE06 is a screened hybrid. A quadrupole coupling, as NMR sees it, is C_Q = eQV_zz/h, where V_zz is the largest principal value in size of the electric field gradient at the nucleus, with the atoms at rest and no spin. η is that tensor's asymmetry, from 0 to 1, and near 1 the sign of C_Q means little. Q is 2.85783 for ²H, −25.58 for ¹⁷O, 772 for ¹¹⁵In, 107 for ⁷¹Ga and 122 for ⁶⁷Zn, in mb (Pyykkö, Mol. Phys. 116, 1328, 2018), the last good to 8%. The cores are frozen, so their polarisation is left out. The atoms described are any H, any hydroxyl's O, the nearest metal to any H on metal and, where electrons are trapped, the nearby metal or pair of metals whose spheres gain most s electrons in r²SCAN. Beside an H, those must also match the metals that hold the electrons in our DFT code. If that leaves no O or no metal, the most changed one is added, which is that within 4 Å whose 1s level the defect moves most, up or down. In, Ga and Zn count as bonded to O within 2.65, 2.35 and 2.5 Å, and to H within 2.45, 2.2 and 2.25, and H to O within 1.3.", "film's_making": "The film is modelled by 8 cubic, periodic and stoichiometric cells of 168 atoms, with no surface and no hydrogen of their own. A learned potential cooled each from a melt, at 270 K/ps from 1,900 to 700 K, at no pressure. r²SCAN relaxed the cells to zero pressure, though a cube keeps a shear stress of about 1 GPa, and aged them: it put a vacancy (neutral, and +2) or a proton at each O, or a hydride beside each metal atom, relaxed, undid that and relaxed again, and kept any form that was over 0.04 eV lower with no O–O or metal–metal bond. A wider search can still find lower ones. A sputtered or ALD film isn't made so, and its structure may differ.", "known_errors": "Against PySCF's r²SCAN with all electrons in 11 small molecules, the gradients at In, Ga and Zn were on average 10 to 12% too small with the usual potentials, and 2 to 4% with semicore ones, which free the next s and p shells. With either they were about 4% too small at O, and 3% too large at H. In four cells of amorphous InGaZnO₄, semicore potentials raised In's by 10%, Ga's by 9% and Zn's by 4%. No value here is corrected for that. In five defects' cells with the usual potentials, a cutoff of 600 eV or four k-points moved an element's in r²SCAN by under 1% on average. No larger cell was tried, and no second code has repeated a film.", "lab_check": "Against seven measured couplings of Zn, Ga and O in crystalline oxides and hydroxides, r²SCAN's median miss was 20%, which misses our bar of 15%, LAK's 20% and HSE06's 18%. r²SCAN's were 20 to 26% too small at three Ga, 43% at the one Zn, and up to 17% too large at three O. With semicore potentials, which we tried afterwards, its median miss was 18%. We found none at In or H, or in a film.", "series": "Quadrupole couplings: oxygen vacancies in amorphous InGaZnO₄ (cooled at 270 K/ps)", "cell": {"name": "cell 1, site 146", "atoms_with_no_defect": "In24 Ga24 Zn24 O96", "side_Å": 13.06, "film's_density_g/cm³": 5.75}, "charge": "0", "metals_about_the_vacant_site_in_the_perfect_film": "InGaZn2", "atoms_within_4_Å_of_the_defect_or_described_below,_by_their_numbers_in_this_cell,_xyz_in_Å": "the vacant site: 0.00 0.00 0.00; Zn 54: -1.11 -1.45 0.08; Ga 33: 1.64 -0.59 -0.67; In 4: 0.00 -0.04 2.00; Zn 62: -0.23 2.45 0.04; O 91: 2.29 0.29 0.93; O 77: 0.80 -1.57 -2.17; O 86: -0.42 -2.18 1.84; O 147: -0.16 2.14 2.04; O 156: -1.95 2.22 -0.69; O 154: -2.84 -0.84 0.93; O 116: 2.34 -2.34 -0.25; O 99: 1.59 2.95 -0.33; O 131: 2.72 0.30 -1.99; O 111: -2.04 -2.48 -1.26; Zn 65: -0.92 -2.20 -2.83; O 150: -1.79 0.14 3.34; O 105: 1.44 0.15 3.60; Zn 68: 1.23 -3.10 2.04; O 101: 0.42 1.44 -3.67", "nuclei": [{"nucleus": "¹⁷O of atom 91", "is": "the most changed O within 4 Å", "neighbours_(and_how_many_O_each_metal_has)": "Ga at 1.93 Å (4 O), Ga at 2.00 Å (6 O), In at 2.23 Å (5 O), In at 2.55 Å (5 O)", "from_the_defect_Å": 2.48, "in_the_perfect_film": "Ga at 1.93 Å (6 O), Ga at 1.95 Å (5 O), In at 2.18 Å (5 O)", "moved_from_there_Å": 0.2, "in_the_perfect_film_in_r²SCAN": {"C_Q_MHz": 4.32, "η": 0.65}, "C_Q_MHz": {"r²SCAN": 3.73, "LAK": 3.52, "HSE06": 3.91}, "η": {"r²SCAN": 0.97, "LAK": 0.99, "HSE06": 0.92}}, {"nucleus": "¹¹⁵In of atom 4", "is": "a metal with a share of the trapped electrons", "neighbours": "O at 2.16, 2.19, 2.19, 2.25 and 2.55 Å; nearest metal Zn at 2.63 Å", "from_the_defect_Å": 2.0, "in_the_perfect_film": "O at 2.12, 2.12, 2.15, 2.17 and 2.19 Å; nearest metal Zn at 2.85 Å", "moved_from_there_Å": 0.18, "s_electrons_gained_in_r²SCAN": 0.06, "in_the_perfect_film_in_r²SCAN": {"C_Q_MHz": -172, "η": 0.92}, "C_Q_MHz": {"r²SCAN": -185, "LAK": -183, "HSE06": -197}, "η": {"r²SCAN": 0.83, "LAK": 0.88, "HSE06": 0.86}}, {"nucleus": "⁷¹Ga of atom 33", "is": "a metal with a share of the trapped electrons", "neighbours": "O at 1.92, 1.93, 1.93 and 1.98 Å; nearest metal Ga at 2.78 Å", "from_the_defect_Å": 1.87, "in_the_perfect_film": "O at 1.90, 1.90, 1.95, 1.95 and 2.03 Å; nearest metal Ga at 2.81 Å", "moved_from_there_Å": 0.06, "s_electrons_gained_in_r²SCAN": 0.05, "in_the_perfect_film_in_r²SCAN": {"C_Q_MHz": 8.1, "η": 0.89}, "C_Q_MHz": {"r²SCAN": 14.3, "LAK": -13.6, "HSE06": -14.7}, "η": {"r²SCAN": 0.94, "LAK": 0.99, "HSE06": 0.99}}], "other_atoms_within_4_Å": {"columns": "the atom (and its neighbours), its distance from the defect in Å, C_Q in MHz in the perfect film in r²SCAN, the same here in r²SCAN, LAK and HSE06, and η here in r²SCAN", "rows": ["Zn 54 (3 O, was 4 O) 1.83 -21.4 -19.2 -19.3 -19.9 0.61", "Zn 62 (3 O, was 4 O) 2.47 -20.0 43.1 43.8 43.4 0.63", "O 77 (Ga2Zn) 2.80 4.77 5.24 5.00 5.35 0.20", "O 86 (In2Zn2) 2.88 1.71 1.97 1.74 2.05 0.53", "O 147 (InZn3) 2.96 -1.35 1.28 -1.15 -1.30 0.95", "O 156 (GaZn2) 3.03 5.31 -5.43 -5.14 -5.59 0.88", "O 154 (InGaZn) 3.10 -4.29 -4.04 -3.87 -4.24 0.93", "O 116 (InGa2, was InGa2Zn) 3.32 2.63 3.17 2.94 3.38 0.43", "O 99 (In2Zn) 3.36 5.69 5.55 4.98 5.86 0.14", "O 131 (Ga3) 3.38 4.86 4.72 4.34 4.97 0.50", "O 111 (In2Zn2) 3.45 3.26 3.32 -3.13 3.44 0.99", "Zn 65 (4 O) 3.70 17.7 16.8 17.2 17.2 0.47", "O 150 (InGaZn2) 3.80 -2.25 -2.32 -2.23 -2.44 0.73", "O 105 (In2GaZn) 3.88 2.69 2.45 2.33 2.59 0.52", "Zn 68 (4 O, was 5 O) 3.91 24.7 27.4 28.1 28.0 0.46", "O 101 (GaZn2) 3.97 4.81 4.84 4.48 5.03 0.61"]}, "run_times": ["r²SCAN ground state, with core levels and field gradients, in VASP, 2 runs (167 to 168 atoms): 793 to 940 s each on 16 vCPUs (AMD EPYC).", "LAK ground state, with core levels and field gradients, in VASP (167 atoms): 730 s on 16 vCPUs (AMD EPYC).", "HSE06 ground state, with core levels and field gradients, in VASP (167 atoms): 2,458 s on 16 vCPUs (Intel Xeon)."]}